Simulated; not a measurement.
{"formula": "Sc3RuZn2", "space_group": "P4/mmm", "property": "relaxed structure and formation energy", "method": {"name": "r²SCAN", "program": "dft", "known_error": "On alloys and other crystals with few anions or none in our tests, it missed measured formation enthalpies by 0.05 eV per atom and volumes by 1.5% on average. Its competing phases and elements may have used any of our builds. Put on one zero, their energies agreed within 0.13 meV per atom in nine of ten, but about one magnetic run in fifty ended in another state."}, "notes": ["A learned potential took the relaxation's first steps, and DFT finished it. No distortion of lower symmetry was looked for, except any that an order of spins or orbitals brings, so the crystal may be unstable against one.", "The hull is built from a list of measured and predicted phases of these elements, in the same method. Most of those were relaxed by a learned potential and then loosely by DFT, which in a few left the potential's cell as it was.", "In our tests the cohesive energies of 22 transition metals missed by 0.4 eV per atom on average, and a compound carries its elements' errors in proportion.", "The states at the Fermi level are averaged over about 0.1 eV.", "A label such as Sc1 counts that element's sites, in the structure's order.", "The formation energy is relative to hcp Sc (ferromagnetic in r²SCAN, unlike the real metal; the moments lower that metal by about 40 meV per Sc atom), hcp Ru and hcp Zn."], "caution": "Some of these results are doubtful; see the notes after them.", "structure": {"cell": {"a": 3.282, "c": 9.913}, "sites": [["Sc", "1a", 0, 0, 0], ["Sc", "2g", 0, 0, 0.3475], ["Ru", "1d", 0.5, 0.5, 0.5], ["Zn", "2h", 0.5, 0.5, 0.173]], "relaxed_in": "r²SCAN", "before_relaxation": {"source": "a calculated one from the Alexandria database", "space_group": "P4/mmm", "cell": {"a": 3.293, "c": 10.005}, "sites": [["Sc", "1a", 0, 0, 0], ["Sc", "2g", 0, 0, 0.3472], ["Ru", "1d", 0.5, 0.5, 0.5], ["Zn", "2h", 0.5, 0.5, 0.1711]]}}, "values": {"formation_energy_eV_per_atom": -0.514, "energy_above_hull_meV_per_atom": 0, "cohesive_energy_eV_per_atom": 4.07, "band_gap_eV": 0.0, "states_at_fermi_level_per_eV_per_atom": 0.6, "unenhanced_sommerfeld_coefficient_mJ_per_K2_per_mol_of_atoms": 1.42, "density_g_per_cm3": 5.7, "volume_Å3_per_atom": 17.79, "magnetic_order": "none", "dimensions_of_bonding": 3, "is_polar": false, "nearest_neighbours_Å": {"Sc–Ru": 2.77, "Sc–Zn": 2.89}, "neighbours": {"Sc1": "8 Zn at 2.89 Å and 6 Sc (4 at 3.28 and 2 at 3.44 Å)", "Sc2": "4 Ru at 2.77 Å, 4 Zn at 2.89 Å and 6 Sc (1 at 3.02, 4 at 3.28 and 1 at 3.44 Å)", "Ru": "8 Sc at 2.77 Å and 2 Zn at 3.24 Å", "Zn": "8 Sc at 2.89 Å, 1 Ru at 3.24 Å and 4 Zn at 3.28 Å"}, "shortest_distances_of_other_pairs_Å": {"Ru–Ru": 3.28}, "lowest_mixture_of_other_formulas": [{"formula": "Sc2RuZn", "space_group": "P4/mmm", "share_of_atoms": 0.5, "formation_energy_eV_per_atom": -0.561, "structure_is_by_analogy": true}, {"formula": "Sc6RuZn5", "space_group": "Cmmm", "share_of_atoms": 0.5, "formation_energy_eV_per_atom": -0.465, "structure_is_from": "Alexandria"}], "energy_above_that_mixture_meV_per_atom": 0}, "notes_on_the_results": {"notes": ["Another structure of this formula, one from Alexandria in space group Cmmm, lies 2 meV per atom above the crystal, which counts as a tie, and has nearly the same volume.", "No lower state came from starting with parallel or opposed spins."]}, "run_times": {"relaxation_and_ground_state": ["The learned potential PET-MAD, first guess at the structure, which DFT may not use (6 atoms): 14 s on 4 vCPUs (Intel Xeon).", "r²SCAN single point, 10 runs: from 5 s (6 atoms, 100 k-points, spin-polarised) to 22 s (12 atoms, 144 k-points, spin-polarised, light settings) on 4 vCPUs (AMD EPYC), summing to 1.9 min.", "r²SCAN relaxation (6 atoms, 384 k-points, 5 steps): 12 s on 4 vCPUs (AMD EPYC).", "r²SCAN relaxation (6 atoms, 864 k-points, 4 steps): 8 s on 16 vCPUs (AMD EPYC).", "r²SCAN single point with band energies (6 atoms, 392 k-points, bands at 205 k-points): 13 s on 4 vCPUs (AMD EPYC).", "Together these used 12 vCPU-minutes."]}}